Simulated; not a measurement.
{"formula": "MgCuAs", "space_group": "P4/nmm", "property": "point defect", "of": {"defect": "Cu on Mg's site"}, "method": {"name": "HSE06 supercell at one k-point, with the atoms held where r²SCAN left them after a search in PBEsol, and corrected for its size", "program": "VASP 6.6.1, with our DFT code for the band gap and the permittivities, and pydefect 0.10.1 for the correction"}, "notes": ["Charges from +1 to −3 were calculated, in a supercell of 48 atoms whose images lie 10.1 Å apart. There, at one mean-value k-point, away from Γ, VASP relaxed 17 defect structures with PBEsol, and then, with r²SCAN, the best at each charge that the defect held. A relaxation stops, often at its first step in the second functional, once it is predicted to gain under 4 meV more in the first or 8 meV in the second, and that gain is counted. One that runs out of steps may have up to 50 meV left. The size correction (after Kumagai and Oba) uses a static permittivity of 22 to 26 by axis, from our DFT code's perturbation theory with r²SCAN. That functional gives this crystal a direct gap of only 0.12 eV, so the permittivity is a rough one, from a coarse k-mesh that avoids the points of high symmetry.", "Where Cu has a partly filled d or f shell, its levels are less sure, since its structures and spins come from semilocal functionals, and a hybrid too can misplace such a shell.", "Only the nearest neighbours are listed, so longer bonds may be left out.", "A shallow level's depth isn't the hybrid's own, since the model takes its mass and permittivity from the study in r²SCAN.", "The remaining notes are on the crystal's structure and ground state.", "A real form can lie above another if it is made at high pressure or temperature. DFT can also misrank two forms, as r²SCAN puts rutile above anatase, and hcp Co above bcc."], "caution": "Some of these results are doubtful; see the notes after them.", "structure": {"origin_choice": 2, "cell": {"a": 3.961, "c": 6.266}, "sites": [["Mg", "2c", 0.25, 0.25, 0.3209], ["Cu", "2a", 0.75, 0.25, 0], ["As", "2c", 0.25, 0.25, 0.7466]], "relaxed_in": "r²SCAN", "starting_structure": "a calculated one from the Materials Project"}, "values": {"host_band_gap_eV": 0.23, "stable_charges": [0, -1], "transition_levels": [{"charges": "0/-1", "above_valence_band_eV": 0.0, "below_conduction_band_eV": 0.23, "kind": "shallow acceptor"}]}, "ground_state": {"method": "r²SCAN", "program": "our DFT code", "energy_above_hull_meV_per_atom": 22, "magnetic_order": "none"}, "notes_on_the_results": {"notes": ["VASP then ran HSE06 on two of the defect's structures and on the perfect cell, with the atoms held. Those are the states that were stable in r²SCAN or might become so, with any other spin that lay lowest in PBEsol but that neither of the two could hold, and the hybrid hasn't tested any other charge. The valence-band top is the perfect cell's highest level, moved by r²SCAN's step from its k-point to the true top, and the gap of 0.2 eV is HSE06's by our DFT code.", "As the Fermi level rises through the gap, the defect's charge goes from 0 to −1. (0/−1) is shallow: no deeper state of its hole was found, and a hydrogen-like model with a calculated band mass of 0.26 free-electron masses binds it by under 0.01 eV. No positive state was found to be stable in the gap.", "Counting from the valence-band top, the study from r²SCAN's energies, in the same gap, has (0/−1) shallow, under 0.01 eV from the valence-band top by a hydrogen-like model.", "At a charge of −1, it has 3 As at 2.43 to 2.48 Å and 3 Cu at 2.55 to 3.01 Å, where Mg had 5 As at 2.67 to 2.83 Å and 4 Cu at 2.82 Å (of which 1 Cu is now 3.47 Å away and 2 As are now 3.50 Å away), and lies 0.8 Å off the site.", "In HSE06 some of the charge is in a band at a charge of 0, so that state is left out.", "These further numbers aren't settled. A state at a charge of 0 isn't counted, since some of the charge is in a band. If it is counted, then by HSE06's own states, at 0 and −1, (0/−1) lies 0.43 eV inside the valence band. The energy of so spread a hole depends on the cell. At its one k-point, the perfect crystal's highest filled level lies 0.73 eV below the valence-band top, and the hole gains up to 0.17 eV by exchange with itself.", "The remaining notes are on the crystal's structure and ground state.", "Another structure of this formula, in space group Pnma, lies 7 meV per atom below the crystal.", "In r²SCAN, a gap as narrow as this crystal's is often half the real one, or less."], "on_the_method": {"known_error": "This sort of defect wasn't checked systematically, but donors' levels deeper than 0.1 eV were 0.3 eV from measured ones on average, and anion vacancies' 0.5 eV."}}, "run_times": {"this_property": ["Our DFT code, r²SCAN single point (6 atoms, 96 k-points): 6 s on 4 vCPUs (AMD EPYC).", "Our DFT code, HSE06 single point with band energies, 2 runs (6 atoms, 245 k-points, bands at 5 k-points): 74 s to 1.7 min each on 16 vCPUs (AMD EPYC).", "Our DFT code, r²SCAN single point with band energies (6 atoms, 216 k-points, bands at 4 k-points): 7 s on 4 vCPUs (AMD EPYC).", "Our DFT code, r²SCAN DFPT permittivity and Born charges with their ground state (6 atoms, 108 k-points): 3.4 min on 4 vCPUs (AMD EPYC).", "Our DFT code, r²SCAN DFPT Γ-point phonons with their ground state (6 atoms, 108 k-points): 4.2 min on 4 vCPUs (AMD EPYC).", "pydefect, finite-size charge corrections, 16 runs: 2 to 3 s each on 4 vCPUs (AMD EPYC), summing to 34 s.", "Its runs, timed or not, include those on the perfect crystal, and the semilocal search for the defect's structures."]}}